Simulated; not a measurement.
{"formula": "TiNb2Ge6", "space_group": "C222", "property": "relaxed structure and formation energy", "method": {"name": "r²SCAN", "program": "dft", "known_error": "On alloys and other crystals with few anions or none in our tests, it missed measured formation enthalpies by 0.05 eV per atom and volumes by 1.5% on average. Its competing phases and elements may have used one too. Put on one zero, their energies agreed within 0.13 meV per atom in nine of ten, but about one magnetic run in fifty ended in another state."}, "notes": ["A learned potential took the relaxation's first steps, and DFT finished it. No distortion of lower symmetry was looked for, except any that an order of spins or orbitals brings, so the crystal may be unstable against one.", "The hull is built from a list of measured and predicted phases of these elements, in the same method. Most of those were relaxed by a learned potential and then loosely by DFT, which in a few left the potential's cell as it was.", "In our tests the cohesive energies of 22 transition metals missed by 0.4 eV per atom on average, and a compound carries its elements' errors in proportion.", "The states at the Fermi level are averaged over about 0.1 eV.", "A label such as Ge1 counts that element's sites, in the structure's order.", "The formation energy is relative to ω-Ti (lower in r²SCAN than its usual form), bcc Nb and diamond Ge.", "Our list of phases has no other structure of this formula, so none was compared."], "values": {"formation_energy_eV_per_atom": -0.359, "energy_above_hull_meV_per_atom": 10, "cohesive_energy_eV_per_atom": 4.9, "band_gap_eV": 0.0, "states_at_fermi_level_per_eV_per_atom": 0.23, "unenhanced_sommerfeld_coefficient_mJ_per_K2_per_mol_of_atoms": 0.55, "density_g_per_cm3": 7.71, "volume_Å3_per_atom": 16.02, "magnetic_order": "none", "dimensions_of_bonding": 3, "is_polar": false, "nearest_neighbours_Å": {"Ge–Ge": 2.65, "Ti–Ge": 2.66, "Nb–Ge": 2.69}, "neighbours": {"Ti": "10 Ge (4 at 2.66, 4 at 2.83 and 2 at 2.92 Å) and 4 Nb at 3.35 Å", "Nb": "10 Ge at 2.69 to 2.87 Å, 2 Nb at 3.35 Å and 2 Ti at 3.35 Å", "Ge1": "5 Ge (2 at 2.65, 1 at 2.76 and 2 at 2.92 Å), 2 Nb at 2.69 Å and 3 Ti (2 at 2.83 and 1 at 2.92 Å)", "Ge2": "5 Ge at 2.65 to 2.89 Å, 1 Ti at 2.66 Å and 4 Nb at 2.69 to 2.87 Å"}, "lowest_mixture_of_other_formulas": [{"formula": "NbGe2", "space_group": "P6_222", "share_of_atoms": 0.444, "formation_energy_eV_per_atom": -0.329, "structure_is_from": "the Materials Project"}, {"formula": "Ti3Nb2Ge4", "space_group": "Pnma", "share_of_atoms": 0.333, "formation_energy_eV_per_atom": -0.669, "structure_is_by_analogy": true}, {"formula": "Ge", "share_of_atoms": 0.222}], "energy_above_that_mixture_meV_per_atom": 10}, "structure": {"cell": {"a": 4.949, "b": 8.597, "c": 6.777}, "sites": [["Ti", "2a", 0, 0, 0], ["Nb", "4k", 0.25, 0.25, 0.6669], ["Ge", "4g", 0, 0.3397, 0], ["Ge", "8l", 0.2509, 0.0818, 0.3319]], "relaxed_in": "r²SCAN", "before_relaxation": {"source": "a calculated one from the Alexandria database", "space_group": "C222", "cell": {"a": 4.977, "b": 8.642, "c": 6.84}, "sites": [["Ti", "2a", 0, 0, 0], ["Nb", "4k", 0.25, 0.25, 0.6669], ["Ge", "4g", 0, 0.3386, 0], ["Ge", "8l", 0.2498, 0.0822, 0.3316]]}}, "notes_on_the_results": {"notes": ["The relaxed crystal is itself among the listed phases, one from Alexandria.", "No lower state came from starting with parallel or opposed spins.", "Its electrons could fill whole bands, but these overlap the next by at least 1.92 eV."]}, "run_times": {"relaxation_and_ground_state": ["The learned potential PET-MAD, first guess at the structure, which DFT may not use (9 atoms): 11 s on 4 vCPUs (AMD EPYC).", "r²SCAN single point, 8 runs (9 atoms): from 10 s (240 k-points, light settings) to 31 s (600 k-points) on 4 vCPUs (AMD EPYC), summing to 2.6 min.", "r²SCAN single point, 4 runs (18 atoms, spin-polarised, light settings): from 22 s to 37 s (both of those: 120 k-points) on 16 vCPUs (AMD EPYC), summing to 1.9 min.", "r²SCAN relaxation (9 atoms, 288 k-points, 6 steps): 13 s on 16 vCPUs (AMD EPYC).", "r²SCAN single point with band energies (9 atoms, 320 k-points, bands at 270 k-points): 19 s on 16 vCPUs (AMD EPYC).", "Together these used 50 vCPU-minutes."]}}